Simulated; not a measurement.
{"formula": "Cr3CP", "space_group": "Cmcm", "property": "Bader charges", "method": {"name": "r²SCAN, with Bader's analysis of the density", "program": "our DFT code", "known_error": "In our tests on over 100 crystals, our DFT code's and VASP's mean charges of an element differed by 0.01 e in the median, and by about 0.3 e at most, in perchlorates, where our DFT code's match a calculation with all the electrons."}, "notes": ["A Bader charge is not an oxidation state: in a salt it's usually smaller, and in an alloy it also counts how the atoms share the space.", "Our own script averages the atoms' charges, and gives any maximum of the density on a bond between two like atoms of a non-metal or metalloid to those atoms.", "Electrons between the atoms, as in an electride, count as an atom's unless the density has a maximum there.", "The remaining notes are on the crystal's structure and ground state.", "r²SCAN puts the magnetic metals Cr, Fe and Co too low in energy beside many of their compounds, so one that has been made can seem unstable, most of all where that element is among its competing phases.", "r²SCAN can give a metal moments that are too large, or that the real one lacks, and can choose the wrong order."], "caution": "The crystal's structure or ground state is in some doubt; see the notes after the results.", "values": {"mean_charges_e": {"Cr": 0.98, "C": -1.62, "P": -1.32}, "mean_basin_volumes_Å3": {"Cr": 9.7, "C": 10.5, "P": 16.8}}, "structure": {"cell": {"a": 2.996, "b": 10.326, "c": 7.293}, "sites": [["Cr", "4c", 0, 0.0546, 0.25], ["Cr", "8f", 0, 0.3648, 0.0608], ["C", "4a", 0, 0, 0], ["P", "4c", 0, 0.7335, 0.25]], "relaxed_in": "r²SCAN", "starting_structure": "a calculated one from the Materials Project"}, "ground_state": {"method": "r²SCAN", "program": "our DFT code", "energy_above_hull_meV_per_atom": 9, "magnetic_order": "antiferromagnetic"}, "notes_on_the_results": {"notes": ["The remaining notes are on the crystal's structure and ground state.", "In its magnetic order, a distortion strains the crystal by up to 0.8% and shifts atoms by up to 0.04 Å, which is averaged out in the structure that is given."]}, "run_times": {"this_property": ["Our DFT code, r²SCAN single point with Bader charges (20 atoms, 432 k-points, spin-polarised): 2.2 min on 16 vCPUs (AMD EPYC)."]}}